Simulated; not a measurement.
{"property": "how strain changes a hop's barrier", "host": "zinc-blende CdTe", "formula": "CdTe", "defect": "Ca on a site of Cd paired with a vacancy of Cd", "symbol": "Ca_Cd–v_Cd", "method": "Plane-wave PAW DFT, in a supercell of 256 sites with one k-point away from Γ, Gaussian smearing of 0.01 eV and no symmetry, at 0 K and without vibrations, dispersion or spin–orbit coupling. The starts are the lowest form and the highest saddle of the lowest path for long-range travel that a search with elastic bands had found in r²SCAN, without strain and with an older build. That path keeps the vacancy within 6.5 Å of the guest. r²SCAN relaxed the atoms to 0.005 eV/Å without strain, and to 0.01 at each strain of the series. The saddle, to twice those forces, came from a minimum-mode search that tested its curvature and order once but not its ends, and was mostly followed by relaxations across that mode and our own Newton steps along it. HSE06 and PBEsol each moved the atoms again, without strain. Each method has its own lattice and elastic constants, and its cutoff's middle is 450 eV in r²SCAN, 390 eV in HSE06 and 390 eV in PBEsol. Each relaxed cell was searched for lower electronic states. A strained one starts from the unstrained structure and magnetic order, so another form may come lower under strain. Dipoles come from the stress less the perfect supercell's, averaged over the defect's own symmetry. Charged formation energies have Kumagai and Oba's correction, with r²SCAN's static permittivity and its slope in the strain. Their dipoles take the band edge's own slope, in place of the program's estimated offset. A barrier is a plain difference of energies.", "known_error": "This kind missed its check against measurements. The main methods missed five measured migration volumes, all small, by 93% of their mean size on average. Only one was in a host with a gap, germanium, where r²SCAN has the right sign but over twice the size. No saddle's anisotropy was checked. A migration volume can depend on the supercell's size, mostly in oxides and Ge. In r²SCAN a larger supercell changed 13 of 77 migration volumes by over 10% and 0.5 Å³, with a median of 19% among those. Ten of them were among the 32 in oxides, and two among the five in Ge.", "definitions": "Strain and stress are positive in tension. The conventional cell's a lies along x and its b in the plane of x and y, and tensors are listed as xx, yy, zz, yz, xz and xy. The elastic dipole is minus the formation energy's slope in the strain, with the atoms' chemical potentials fixed. The relaxation volume is that energy's slope in the pressure, where 1 Å³ is 6.24 meV/GPa. It's the crystal's change of volume at a fixed number of sites. An atom's listed neighbours are only its nearest, and may leave out bonds that are over about a tenth longer. So these volumes and the series leave out the new site that a vacancy's atom may take elsewhere, which its formation volume and enthalpy would include. A charged defect's values depend on where its electrons go, and have the Fermi level tied to the valence band's top unless they name the conduction band. Where a strain splits either edge, dipoles and slopes take its mean. The barrier is the saddle's energy over the lowest form's, which needn't lie beside it, and leaves out the defect's formation. The migration dipole is the saddle's less the mean over the lowest form's orientations, and a positive migration volume means that pressure raises the barrier. Under biaxial strain the crystal is a film on the named plane with a free face, and under uniaxial stress a bar along the named direction with free sides, both by linear elasticity. Slopes are for the printed orientation under each equivalent plane or direction. The series takes at each sign the one that lowers the energy most, as if the defect could turn, and does so for the form and the saddle separately, so it gives the easiest copy of this hop, which needn't be enough for long-range travel. The barrier's slopes hold only while a strain splits the lowest form's orientations by less than kT.", "notes": ["Another saddle on the path lay within 0.15 eV of this one, and could become the highest under strain.", "Another form lay within 0.15 eV of the lowest, and could fall below it under strain.", "This charge needn't be the stable one at a given Fermi level.", "At a biaxial strain of -2% in r²SCAN, the saddle may have changed its form, as an atom moved 0.44 Å.", "At a biaxial strain of -1% in r²SCAN, the saddle may have changed its form, as an atom moved 0.43 Å."], "host_crystal": {"space_group": "F-43m", "a_b_c_Å": {"r²SCAN": [6.557, 6.557, 6.557], "HSE06": [6.564, 6.564, 6.564], "PBEsol": [6.489, 6.489, 6.489]}, "volume_per_atom_Å3": {"r²SCAN": 35.25, "HSE06": 35.35, "PBEsol": 34.16}, "bulk_modulus_GPa": {"r²SCAN": 40, "HSE06": 40, "PBEsol": 41}, "elastic_constants_in_r²SCAN_GPa": {"C11": 52, "C12": 35, "C44": 20}, "band_gap_eV": {"r²SCAN": 1.17, "HSE06": 1.5, "PBEsol": 0.65}, "gap_under_pressure_meV_per_GPa": {"r²SCAN": 79.7, "HSE06": 86.0, "PBEsol": 70.5}}, "lowest_form": {"charge": -2, "net_spin_μB": 0, "structure_in_r²SCAN": {"point_group_within_0.04_Å": "m", "in_words": "One Ca has 4 Te at 2.98 to 3.06 Å, and lies 0.20 Å from a site of Cd, which in the perfect crystal has 4 neighbours at a mean 2.84 Å. A site of Cd, which in the perfect crystal has 4 neighbours at a mean 2.84 Å, is empty, with 4 Te at 2.48 to 2.57 Å from its middle. The host's other largest moves are Te by 0.43 Å.", "nearest_atoms_Å": ["Ca -1.57 -1.57 -0.04", "Te 0.24 0.23 -1.57", "Te 3.04 0.09 1.52", "Te 0.09 3.04 1.52", "Te 3.07 3.07 -1.43", "Te 0.05 -3.40 1.78", "Te -3.40 0.05 1.78", "Te -3.40 -3.40 -1.67"]}, "Bader_charges_and_volumes_in_r²SCAN": "Ca +1.47 e and 17.0 Å³; the perfect host's Cd +0.62 e and 24.9 Å³; the perfect host's Te -0.62 e and 45.6 Å³", "elastic_dipole_eV": {"r²SCAN": [-3.9, -3.9, -3.6, 0.0, 0.0, -0.1], "HSE06": [-3.2, -3.2, -2.9, -0.1, -0.1, -0.2], "PBEsol": [-6.1, -6.1, -6.0, 0.0, 0.0, 0.2]}, "relaxation_volume_Å3": {"r²SCAN": -15.0, "HSE06": -12.7, "PBEsol": -23.4}, "relaxation_volume_with_the_Fermi_level_at_the_conduction_band_Å3": {"r²SCAN": -40.5, "HSE06": -40.2, "PBEsol": -46.0}}, "saddle": {"charge": -2, "net_spin_μB": 0, "structure_in_r²SCAN": {"point_group_within_0.04_Å": "1", "in_words": "One Ca has 4 Te at 2.99 to 3.06 Å, and lies 0.28 Å from a site of Cd, which in the perfect crystal has 4 neighbours at a mean 2.84 Å. One Cd lies between the sites, with 1 Te at 2.72 Å and 2 Te at 3.00 to 3.01 Å. A site of Cd, which in the perfect crystal has 4 neighbours at a mean 2.84 Å, is empty, with 3 Te at 2.47 to 2.62 Å and 1 Te at 3.38 Å from its middle. A site of Cd, which in the perfect crystal has 4 neighbours at a mean 2.84 Å, is empty, with 4 Te at 2.55 to 2.76 Å from its middle. The host's other largest moves are Te by 0.54 Å, Te by 0.40 Å, Te by 0.38 Å and Te by 0.32 Å.", "nearest_atoms_Å": ["Ca -2.41 -1.44 -1.20", "Cd 0.30 0.63 0.23", "Te -0.35 -2.63 0.64", "Te 2.55 -2.65 3.57", "Te 2.51 3.53 -2.63", "Te -0.49 0.36 3.51", "Te -0.52 0.44 -2.64", "Te 3.02 0.71 0.18", "Te -0.59 3.49 0.52", "Te -4.11 -3.10 -3.02", "Te -3.92 0.52 0.61"]}, "Bader_charges_and_volumes_in_r²SCAN": "Ca +1.45 e and 16.7 Å³; Cd +0.67 e and 23.6 Å³", "elastic_dipole_eV": {"r²SCAN": [-3.3, -6.9, -6.5, 2.1, 0.6, -0.1], "HSE06": [-2.3, -6.1, -5.8, 1.9, 0.3, -0.1], "PBEsol": [-5.5, -8.9, -7.8, 2.0, 0.8, -0.3]}, "relaxation_volume_Å3": {"r²SCAN": -22.1, "HSE06": -19.3, "PBEsol": -28.7}, "relaxation_volume_with_the_Fermi_level_at_the_conduction_band_Å3": {"r²SCAN": -47.6, "HSE06": -46.9, "PBEsol": -51.3}}, "hop": {"largest_moves_between_its_ends": "Cd by (0.0, 3.1, -3.1) Å", "barrier_eV": {"r²SCAN": 1.08, "HSE06": 1.15, "PBEsol": 1.03}, "migration_dipole_eV": {"r²SCAN": [0.5, -3.2, -2.7, 2.1, 0.6, -0.1], "HSE06": [0.8, -3.0, -2.7, 1.9, 0.3, -0.1], "PBEsol": [0.6, -2.9, -1.8, 2.0, 0.8, -0.3]}, "migration_volume_Å3": {"r²SCAN": -7.1, "HSE06": -6.6, "PBEsol": -5.3}, "slopes_of_the_barrier": {"meV_per_%_of_biaxial_strain": {"(0 0 1)": {"r²SCAN": -10, "HSE06": -13, "PBEsol": -1}, "(0 1 0)": {"r²SCAN": -21, "HSE06": -20, "PBEsol": -27}, "(1 0 0)": {"r²SCAN": 66, "HSE06": 68, "PBEsol": 55}}, "meV_per_%_of_strain_under_uniaxial_stress": {"[1 1 0]": {"r²SCAN": -4, "HSE06": -6, "PBEsol": 3}, "[1 -1 0]": {"r²SCAN": -6, "HSE06": -7, "PBEsol": -4}, "[1 0 -1]": {"r²SCAN": -5, "HSE06": -7, "PBEsol": -5}, "[0 1 1]": {"r²SCAN": 12, "HSE06": 14, "PBEsol": 8}, "[0 1 -1]": {"r²SCAN": 54, "HSE06": 53, "PBEsol": 47}, "[1 0 1]": {"r²SCAN": -16, "HSE06": -14, "PBEsol": -22}}}, "classical_rates_with_an_assumed_prefactor_of_1e13_per_s": {"at_400_°C": {"log10_of_hops_per_s": {"r²SCAN": 4.9, "HSE06": 4.4, "PBEsol": 5.3}, "factor_at_1_GPa_of_pressure": {"r²SCAN": 2.1, "HSE06": 2.0, "PBEsol": 1.8}, "range_of_the_methods_in_decades": 0.8}}}, "agreement_of_the_methods": "Each of the defect's volumes and slopes has 3 methods. Of the 11 that aren't close to zero, they agree on every sign, and their range is a median 25% of the largest size.", "series_in_r²SCAN": {"hydrostatic_pressure": {"volume_change_%": [-1.5, 0.0, 1.5], "pressure_GPa": [0.63, 0.0, -0.58], "lowest_form": {"mean_distance_from_Ca_to_its_4_nearest_Te_Å": [3.019, 3.033, 3.047], "mean_distance_from_an_empty_site_of_Cd_to_its_neighbours_Å": [2.496, 2.545, 2.598]}, "saddle": {"mean_distance_from_Ca_to_its_4_nearest_Te_Å": [3.011, 3.022, 3.034], "mean_distance_from_an_empty_site_of_Cd_to_its_neighbours_less_any_that_has_left_its_site_Å": [2.673, 2.714, 2.75]}, "barrier_eV": [1.05, 1.079, 1.104]}, "biaxial_strain_on_(0 0 1)_unless_another_is_named": {"strain_%": [-2.0, -1.0, 0.0, 1.0, 2.0], "stress_GPa": [-0.84, -0.41, 0.0, 0.38, 0.74], "volume_change_per_unit_strain": 0.65, "lowest_form": {"plane": ["(0 0 1)", "(0 0 1)", null, "(0 1 0)", "(0 1 0)"], "mean_distance_from_Ca_to_its_4_nearest_Te_Å": [3.021, 3.027, 3.033, 3.04, 3.047], "mean_distance_from_an_empty_site_of_Cd_to_its_neighbours_Å": [2.517, 2.531, 2.545, 2.572, 2.601]}, "saddle": {"plane": ["(1 0 0)", "(1 0 0)", null, "(0 1 0)", "(0 1 0)"], "mean_distance_from_Ca_to_its_4_nearest_Te_Å": [3.016, 3.02, 3.022, 3.028, 3.035], "mean_distance_from_an_empty_site_of_Cd_to_its_neighbours_less_any_that_has_left_its_site_Å": [2.662, 2.675, 2.714, 2.731, 2.748]}, "barrier_eV": [0.934, 1.013, 1.079, 1.05, 1.008]}, "uniaxial_stress_along_[1 1 0]_unless_another_is_named": {"strain_%": [-1.0, 0.0, 1.0], "stress_GPa": [-0.4, 0.0, 0.39], "volume_change_per_unit_strain": 0.33, "lowest_form": {"direction": ["[1 1 0]", null, "[1 0 -1]"], "mean_distance_from_Ca_to_its_4_nearest_Te_Å": [3.03, 3.033, 3.037], "mean_distance_from_an_empty_site_of_Cd_to_its_neighbours_Å": [2.54, 2.545, 2.564]}, "saddle": {"direction": ["[0 1 -1]", null, "[1 0 1]"], "mean_distance_from_Ca_to_its_4_nearest_Te_Å": [3.021, 3.022, 3.026], "mean_distance_from_an_empty_site_of_Cd_to_its_neighbours_less_any_that_has_left_its_site_Å": [2.694, 2.714, 2.719]}, "barrier_eV": [1.025, 1.079, 1.063]}}, "run_times": ["r²SCAN relaxation and search for lower states of the perfect supercell, in the DFT code (256 atoms): 874 s on 32 vCPUs (Intel Xeon).", "r²SCAN relaxation and search for lower states, in the DFT code (255 atoms): 811 s on 32 vCPUs (AMD EPYC 9755).", "r²SCAN relaxations and searches for lower states under strain of the perfect supercell, in the DFT code, 8 runs (256 atoms): 649 to 2,309 s each on 32 vCPUs (AMD EPYC, AMD EPYC 9755, Intel Xeon 6975P-C).", "r²SCAN relaxations and searches for lower states under strain, in the DFT code (255 atoms): 5,147 s on 32 vCPUs (Intel Xeon 6975P-C).", "r²SCAN saddle search and search for lower states, in the DFT code (255 atoms): 3,559 s on 32 vCPUs (AMD EPYC 9755).", "r²SCAN saddle searches and searches for lower states under strain, in the DFT code (255 atoms): 15,548 s on 32 vCPUs (AMD EPYC 9755).", "HSE06 relaxation and search for lower states of the perfect supercell, in the DFT code (256 atoms): 171 s on one H100.", "HSE06 relaxation and search for lower states, in the DFT code (255 atoms): 167 s on one H100.", "HSE06 saddle search and search for lower states, in the DFT code (255 atoms): 245 s on one H100.", "PBEsol relaxation and search for lower states of the perfect supercell, in the DFT code (256 atoms): 576 s on 32 vCPUs (AMD EPYC 9755).", "PBEsol relaxation and search for lower states, in the DFT code (255 atoms): 709 s on 32 vCPUs (Intel Xeon 6975P-C).", "PBEsol saddle search and search for lower states, in the DFT code (255 atoms): 1,050 s on 32 vCPUs (AMD EPYC 9755)."]}